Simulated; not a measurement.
{"material": "amorphous Ge₄₆Zn₃₄Ti₂₀ oxide", "family": "optical oxide films and glasses", "design": {"base": "Ge", "second": "Zn", "second_percent": 34, "third": "Ti", "third_percent": 20, "fourth": null, "fourth_percent": 0}, "nominal_atomic_percent": {"Ge": 17.29, "O": 62.41, "Ti": 7.52, "Zn": 12.78}, "method": "The learned potential PET-MAD-S 1.6 cooled 6 melts of about 100 atoms (starting temperature 3000 to 3400 K) at 65 to 74 K/ps, with its pressure corrected to DFT's, to 45% of their starting temperature, and then to 300 K in a few ps. r²SCAN+rVV10 then relaxed each glass's atoms and volume at 0 K. Springs kept the hot anions from pairing. So fast a quench leaves more disorder than a real glass has, and the composition may really crystallise or unmix. VASP then calculated the cells in r²SCAN+rVV10 at one k-point, without spin. A cell counts as relaxed if no force is over 0.15 eV/Å. A learned potential proposes how the ions follow a strain or a field, and directions in which it slides are pinned. That can leave one cell's modulus a fifth too high. The moduli are Voigt's averages, an upper bound. Neighbours are counted within 1.32 times the cation's usual distance to its three nearest anions, and their means are over the cations. The mean bond length averages each kind of bond's median. The formation energy is from the elements' crystals and molecules, whose runs had their own cutoff and k-meshes, with no correction. The electrons' responses are plain r²SCAN's. The spectrum is of independent electrons on a finer mesh, with the empty bands raised by HSE06's shift. Tauc's line is fitted where α is 30,000 to 200,000 per cm, and no gap is given where it ends well below the cells' lowest transitions. The index is at 633 nm, from ε∞ in a finite field, with that spectrum's dispersion.", "check_against_measurements": {"summary": "Against measurements on dense films and bulk glasses of oxides and oxynitrides, this method's mean error, and its root-mean-square error in a change, were: density 1% low and 5% (45 cases); Young's modulus 18% low and 21% (29 cases); index 1% high and 3% (34 cases); dielectric constant κ 3% low and 37% (76 cases); Tauc gap 13% low and 23% (31 cases, and 1 with no value). Over amorphous materials of all sorts, they were 1% high and 2% for 50 bond lengths, and 1% high and 13% for 53 coordination numbers. No formation energy or thermal conductivity was compared.", "properties": {"density": {"bar": "met", "least_change_taken_as_resolved": "12%"}, "Young's modulus": {"bar": "missed, with an error in a change of 21% (23% among films), against a bar of 11% and 64% for predicting no change", "least_change_taken_as_resolved": "26%"}, "refractive index": {"bar": "missed, with an error in a change of 4.1% among films, against a bar of 3.5% and 19% for predicting no change", "least_change_taken_as_resolved": "7%"}, "dielectric constant κ": {"bar": "missed, with an error in a change of 37% (45% among films), against a bar of 15% and 90% for predicting no change", "least_change_taken_as_resolved": "57%"}, "Tauc gap": {"bar": "missed, with an error in a change of 23%, against a bar of 9% and 39% for predicting no change", "least_change_taken_as_resolved": "26%"}, "mean bond length": {"bar": "missed, with an error in a change of 2.7% among films, against a bar of 2% and 22% for predicting no change", "least_change_taken_as_resolved": "4%"}, "mean coordination number": {"bar": "missed, with an error in a change of 13% (15% among films), against a bar of 10% and 69% for predicting no change", "least_change_taken_as_resolved": "17%"}}}, "density_g_per_cm3": {"mean": 4.642, "standard_error": 0.047, "cells": 6}, "youngs_modulus_gpa": {"mean": 87.515, "standard_error": 3.667, "cells": 6}, "refractive_index": {"mean": 1.936, "standard_error": 0.014, "cells": 4}, "static_dielectric_constant": {"mean": 11.982, "standard_error": 0.27, "cells": 4}, "tauc_gap_ev": {"mean": 4.37, "standard_error": 0.057, "cells": 4}, "mean_coordination": {"mean": 4.655, "standard_error": 0.04, "cells": 6}, "mean_bond_length_angstrom": {"mean": 1.892, "standard_error": 0.005, "cells": 6}, "formation_energy_ev_per_atom": {"mean": -2.049, "standard_error": 0.008, "cells": 6}, "reuss_lower_bound_on_youngs_modulus_gpa": 80.071, "neighbours": {"Ge": {"O": {"number": 4.385, "median_distance_angstrom": 1.778}}, "O": {"Ge": {"number": 1.216, "median_distance_angstrom": 1.778}, "Ti": {"number": 0.651, "median_distance_angstrom": 1.942}, "Zn": {"number": 0.939, "median_distance_angstrom": 2.005}}, "Ti": {"O": {"number": 5.422, "median_distance_angstrom": 1.942}}, "Zn": {"O": {"number": 4.571, "median_distance_angstrom": 2.005}}}, "spectrum": {"note": "Near and below the gap it includes the defect states that so fast a quench leaves.", "photon_energy_ev": [3.4, 3.9, 4.4, 4.9, 5.4, 5.9, 6.4, 6.9, 7.4], "epsilon_2": [0.0, 0.004, 0.066, 0.413, 1.322, 2.358, 2.767, 3.003, 2.959]}, "notes_on_the_results": {"remarks": ["HSE06's highest filled and lowest empty levels at Γ, which may be a defect's, lie 4.09, 4.13, 4.40, 3.87 eV apart in the cells. It puts the six levels on each side of the gap 1.34 eV further apart, on average, than r²SCAN does.", "Tauc's line is fitted to the cells' mean r²SCAN spectrum of independent electrons, raised by that much, where α is 30,000 to 200,000 cm⁻¹. α first reaches 10,000 cm⁻¹ at 4.50 eV and 100,000 cm⁻¹ at 5.25 eV.", "The cells' own indices are 1.949, 1.895, 1.960, 1.938, and those cells' mean density is 4.596 g/cm³."]}, "run_times": ["melt and quench on the learned potential PET-MAD-S 1.6 (with VASP's single points, to correct its pressure), 6 runs (98 to 101 atoms): 6,883 to 9,855 s each on 4 vCPUs (AMD EPYC, Intel Xeon).", "r²SCAN+rVV10 relaxation in VASP, 6 runs (98 to 101 atoms): 897 to 2,594 s each on 16 vCPUs (AMD EPYC, Intel Xeon).", "r²SCAN response to a field in VASP, 4 runs (101 atoms): 1,304 to 2,882 s each on 16 vCPUs (AMD EPYC, Intel Xeon).", "r²SCAN+rVV10 force constants in VASP, 4 runs (101 atoms): 1,126 to 1,982 s each on 16 vCPUs (AMD EPYC, Intel Xeon).", "r²SCAN+rVV10 elastic constants in VASP, 6 runs (98 to 101 atoms): 1,934 to 3,219 s each on 16 vCPUs (AMD EPYC, Intel Xeon).", "HSE06 levels in VASP, 4 runs (101 atoms): 372 to 444 s each on 16 vCPUs (AMD EPYC).", "r²SCAN optical spectrum in VASP, 4 runs (101 atoms): 656 to 1,270 s each on 16 vCPUs (AMD EPYC, Intel Xeon)."]}